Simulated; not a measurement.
{"formula": "Cu3SbS3", "space_group": "P2_12_12_1", "property": "Pockels effect", "method": {"name": "r²SCAN perturbation theory for χ⁽²⁾, the Raman tensors, the Born charges and the vibrations at Γ, in a clamped cell at 0 K and at low optical frequency", "program": "The DFT code, with our own scripts for combining those by Veithen, Gonze and Ghosez's formula", "known_error": "In our tests on three crystals whose gaps in r²SCAN are under 1.5 eV, CdSe's r was 0.9 times the measured one, GaAs's 1.4 times, and CuCl's had the wrong sign."}, "notes": ["r is in Voigt's notation, with x, y and z along a, b and c. Symmetry gives the entries that aren't listed, and all change sign in the inverted crystal.", "Each largest value is over all polarisations of the light and directions of the field. The field's sense, which isn't given, is the one that makes r positive, and its parts' signs follow that.", "A field E changes the refractive index n by −n³rE/2.", "Copper's filled 3d levels lie too high in r²SCAN, which often makes the gap far too narrow, so the electrons' response may be several times too large.", "The values leave out spin–orbit coupling.", "The remaining notes are on the crystal's structure and ground state.", "r²SCAN puts Cu's and Ag's filled d levels too high, so such a compound's gap is typically 0.6 to 1.1 eV too narrow, and can close."], "structure": {"cell": {"a": 6.503, "b": 8.031, "c": 10.268}, "sites": [["Cu", "4a", 0.0141, 0.0757, 0.0368], ["Cu", "4a", 0.0578, 0.6692, 0.0935], ["Cu", "4a", 0.1315, 0.8685, 0.4141], ["Sb", "4a", 0.1142, 0.7267, 0.7636], ["S", "4a", 0.1, 0.3164, 0.9263], ["S", "4a", 0.0988, 0.3379, 0.5553], ["S", "4a", 0.123, 0.0498, 0.2472]], "relaxed_in": "r²SCAN", "starting_structure": "a calculated one from the Materials Project"}, "values": {"largest_r_pm_per_V": 1.1, "largest_n3r_pm_per_V": 30.4, "largest_n3r_over_the_permittivity_along_the_field_pm_per_V": 2.57, "of_the_largest_r": {"light_polarised": "at θ = 49° from z and φ = 66° from x", "field": "at θ = 68° from z and φ = 14° from x", "electrons_part_pm_per_V": 0.73, "ions_part_pm_per_V": 0.36, "clamped_permittivity_along_the_field": 12.1, "vibrations_that_give_most": [{"frequency_cm-1": 283, "part_pm_per_V": 0.19, "kinetic_energy": "81% on S and 12% on Cu"}]}, "of_the_largest_n3r_over_the_permittivity": {"light_polarised": "at θ = 44° from z and φ = 59° from x", "field": "at θ = 74° from z and φ = 29° from x", "refractive_index": 3.052, "r_pm_per_V": 1.04, "electrons_part_pm_per_V": 0.72, "ions_part_pm_per_V": 0.32, "clamped_permittivity_along_the_field": 11.6, "vibrations_that_give_most": [{"frequency_cm-1": 283, "part_pm_per_V": 0.17, "kinetic_energy": "81% on S and 12% on Cu"}]}, "r_pm_per_V": {"r41": 1.09, "r63": 0.97, "r52": 0.6}, "electrons_parts_pm_per_V": {"r41": 0.69, "r63": 0.75, "r52": 0.59}, "ions_parts_pm_per_V": {"r41": 0.4, "r63": 0.22, "r52": 0.01}, "refractive_indices_for_light_polarised": {"along a": 3.078, "along b": 2.853, "along c": 3.205}}, "ground_state": {"method": "r²SCAN", "program": "dft", "energy_above_hull_meV_per_atom": 39, "magnetic_order": "none"}, "notes_on_the_results": {"notes": ["The electrons' response keeps r²SCAN's own gap, which is about 1.3 eV on its k-mesh, though a mesh can miss the band edges. The cell is clamped, as above its acoustic resonances, so the part that a piezoelectric strain adds is left out.", "The product n³r is largest for about the same light and field as r."]}, "run_times": {"this_property": ["r²SCAN DFPT Raman tensors and χ⁽²⁾ with their ground state (28 atoms, 36 k-points, 120-point k-mesh for the density and further k-points of its own for the field's response): 20 min on 16 vCPUs (Intel Xeon).", "r²SCAN DFPT Γ-point phonons, permittivity and Born charges with their ground state (28 atoms, 54 k-points, further k-points of its own for the field's response): 14 s on one H100 GPU.", "Together these used 5.2 vCPU-hours and 14 s of an H100."]}}